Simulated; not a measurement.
{"formula": "Ta3SiC2", "space_group": "P6_3/mmc", "property": "Bader charges", "method": {"name": "r²SCAN, with Bader's analysis of the density", "program": "our DFT code", "known_error": "In our tests on over 100 crystals, our DFT code's and VASP's mean charges of an element differed by 0.01 e in the median, and by about 0.3 e at most, in perchlorates, where our DFT code's match a calculation with all the electrons."}, "notes": ["Sites are numbered by element in the order of the structure's list, and are given only where an element's atoms differ by 0.05 e or more.", "A Bader charge is not an oxidation state: in a salt it's usually smaller, and in an alloy it also counts how the atoms share the space.", "Our own script averages the atoms' charges, and gives any maximum of the density on a bond between two like atoms of a non-metal or metalloid to those atoms.", "Electrons between the atoms, as in an electride, count as an atom's unless the density has a maximum there.", "The values leave out spin–orbit coupling."], "structure": {"cell": {"a": 3.155, "c": 17.813}, "sites": [["Ta", "2a", 0, 0, 0], ["Ta", "4f", "1/3", "2/3", 0.1415], ["Si", "2b", 0, 0, 0.25], ["C", "4f", "1/3", "2/3", 0.5728]], "relaxed_in": "r²SCAN", "starting_structure": "a calculated one from the Open Quantum Materials Database"}, "values": {"mean_charges_e": {"Ta": 1.63, "Si": -0.94, "C": -1.97}, "charges_of_unlike_sites_e": {"Ta1": 1.98, "Ta2": 1.45}, "mean_basin_volumes_Å3": {"Ta": 12.1, "Si": 17.8, "C": 11.3}}, "ground_state": {"method": "r²SCAN", "program": "our DFT code", "energy_above_hull_meV_per_atom": 77, "magnetic_order": "none"}, "run_times": {"this_property": ["Our DFT code, r²SCAN single point with Bader charges (12 atoms, 768 k-points): 37 s on 4 vCPUs (AMD EPYC)."]}}